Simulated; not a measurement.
{"formula": "NaLuPd6O8", "space_group": "Pm-3", "property": "dilute substitutional solute", "of": {"solute": "Mo"}, "method": {"name": "r²SCAN supercell, relaxed in a fixed cell and corrected for its strain", "program": "dft", "known_error": "In pure non-magnetic metals, plain r²SCAN missed 22 measured heats of solution by 0.13 eV on average and up to 0.5, 32 changes of volume by 0.6 Å³ and up to 3.8, with transition metals' the worst, and 18 bindings with a vacancy by 0.07 eV and up to 0.2, and all three heats at saturation were 0.3 to 0.7 eV too high; no compound was checked."}, "notes": ["One atom of Mo took the place of one of Lu or Pd or Na or O in a supercell of 64 atoms that repeats every 9.9 Å, and the atoms were relaxed in the fixed cell. Each of four unlike sites was calculated."], "caution": "Some of these results are doubtful; see the notes after them.", "structure": {"cell": {"a": 5.743}, "sites": [["Na", "1a", 0, 0, 0], ["Lu", "1b", 0.5, 0.5, 0.5], ["Pd", "6f", 0.2501, 0, 0.5], ["O", "8i", 0.2615, 0.2615, 0.2615]], "relaxed_in": "r²SCAN", "starting_structure": "a calculated one from the Materials Project"}, "values": {"replaces": "Lu", "heat_of_solution_from_its_element_eV": -2.17, "chemical_potential_of_the_replaced_atom_for_that_heat_from_its_element_eV": -8.29, "heat_of_solution_at_saturation_eV": 3.76, "change_of_volume_Å3_per_solute_atom": -0.5, "solute_moment_μB": 1.3}, "ground_state": {"method": "r²SCAN", "program": "dft", "energy_above_hull_meV_per_atom": 0, "magnetic_order": "none"}, "notes_on_the_results": {"notes": ["Its heat of solution on Lu is −2.17 eV, counted from bcc Mo (space group Im-3m), so dissolving it gives off heat. That is for the growth of the host that favours the solute most, with a chemical potential, counted from the element at 0 K, of −8.29 eV for Lu, in equilibrium with O₂ gas at 1000 K and 1 bar, solid PdO from the Materials Project and solid NaPd₃O₄ from the Materials Project. The heat would be −1.18 eV on Pd, 1.31 eV on Na and 5.35 eV on O, in the growth that favours each. So those differences needn't be site preferences. The Mo prefers the site of Lu to that of Pd by 1.08 eV where the host is grown poorest in Lu, the site of Lu to that of Pd by 0.70 eV where it is poorest in Pd, the site of Lu to that of Pd by 0.79 eV where it is poorest in Na, and the site of Lu to that of Pd by 0.57 eV where it is poorest in O. At saturation the heat on Lu is 3.76 eV, with chemical potentials, counted from the elements at 0 K, of −5.57 eV for Mo and −7.93 eV for Lu, in equilibrium with elemental Pd, solid PdO from the Materials Project and solid Na₅LuMo₄O₁₆ from the Materials Project. The higher the heat at saturation, the less dissolves.", "With the Mo on Lu, relaxing moves the nearest atoms: 8 O by 0.15 Å inwards. The Mo stays on the site, and as nearest neighbours has 8 O at 2.22 Å. By the cell's stress and the host's bulk modulus, each atom of Mo would shrink the crystal by 0.5 Å³, or 4% of a mean atom's volume. The Mo has a moment of 1.32 μB. A real solute's may fluctuate or be screened, which this calculation can't show, and its size and heat depend on it. The cell has a net moment of 2.04 μB, along the solute's.", "On Pd the Mo would change the volume by +4.4 Å³, has a moment of 1.07 μB, and has 4 O at 1.99 Å. On Na it would change the volume by +7.7 Å³, has a moment of 1.16 μB, and has 8 O at 2.08 to 2.51 Å. On O it would change the volume by +17.6 Å³, ends 0.96 Å off the site, has a moment of 0.53 μB, and has 3 O at 2.16 Å, 3 Pd at 2.33 Å and 1 Na at 2.47 Å.", "No site between the atoms was calculated. Each cell was relaxed again after the Mo had been pushed 0.3 Å off its place, so that no symmetry could hold it. That lowered the cell's energy by 0.26 eV for the lone Mo on Na, and the results above are for that form. A lower form may still have been missed. Zero-point motion and the entropy of vibrations are left out.", "Only the neutral solute was calculated. The host's bands only touch or overlap slightly, so the real crystal may have a gap, and a charged solute may then cost less.", "The remaining notes are on the crystal's structure and ground state.", "The ground state's bands, in r²SCAN, touch or overlap only slightly, and that functional can close a real gap."]}, "run_times": {"this_property": ["Choice of a supercell: 3 s on 16 vCPUs (AMD EPYC).", "r²SCAN single point, 12 runs: from 11 s (16 atoms, 864 k-points) to 9.7 min (64 atoms, 6×6×6 k-mesh, spin-polarised) on 16 vCPUs (Intel Xeon), summing to 29 min.", "r²SCAN single point (64 atoms, 6×6×6 k-mesh, spin-polarised): 12 min on 32 vCPUs (Intel Xeon).", "r²SCAN relaxation in a fixed cell, 17 runs (64 atoms, 3×3×3 k-mesh): from 14 s (4 steps) to 8.8 min (spin-polarised, 7 steps) on 16 vCPUs (Intel Xeon), summing to 39 min.", "Together these used 25 vCPU-hours.", "Its runs, timed or not, include those on the perfect crystal, but not any shared ones behind its elements' energies and its competing phases."]}}